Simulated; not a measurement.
{"formula": "CsPaAt6", "space_group": "R-3m", "property": "relaxed structure and formation energy", "method": {"name": "r²SCAN+rVV10", "program": "dft", "known_error": "On compounds of Pa to Cm in our tests, with or without rVV10, it missed over 50 measured formation enthalpies by 0.07 to 0.08 eV per atom and 147 volumes by 2.2% on average."}, "notes": ["The values with spin–orbit coupling rest on a further run, with no atom moved. All the others leave it out. With Pa to Cm we haven't tested the coupling's effect on the formation energy against measurement, and it can differ much between functionals and between programs.", "The hull is built from a list of measured and predicted phases of these elements, in the same method. Most of those were relaxed by a learned potential and then loosely by DFT, which in a few left the potential's cell as it was.", "Nearly all the compounds of At from which the hull is built are copies of like elements' compounds, so a missing competing phase is likelier than usual.", "Few compounds of Pa have been made, so a missing competing phase is likelier than usual.", "Spin–orbit coupling, left out unless a result names it, is strong in At. In our r²SCAN tests it raised four astatides' formation energies by 0.2 eV per At atom, lowered KAtF₄'s by as much, and narrowed the astatides' gaps by up to 0.9 eV."], "caution": "Some of these results are doubtful; see the notes after them.", "values": {"formation_energy_eV_per_atom": -0.991, "energy_above_hull_meV_per_atom": 2, "band_gap_eV": 0.91, "gap_is_direct": false, "least_direct_gap_eV": 0.93, "density_g_per_cm3": 6.64, "volume_Å3_per_atom": 50.8, "magnetic_order": "none", "formation_energy_with_spin_orbit_eV_per_atom": -0.914, "band_gap_with_spin_orbit_eV": 0.88, "least_direct_gap_with_spin_orbit_eV": 0.88, "dimensions_of_bonding": 3, "is_polar": false, "nearest_neighbours_Å": {"Pa–At": 3.03, "Cs–At": 4.21}, "neighbours": {"Cs": "12 At (6 at 4.21 and 6 at 4.29 Å)", "Pa": "6 At at 3.03 Å [PaAt₆ octahedron]", "At": "1 Pa at 3.03 Å and 2 Cs at 4.21 and 4.29 Å"}, "lowest_mixture_of_other_formulas": [{"formula": "Cs2PaAt6", "space_group": "Fm-3m", "share_of_atoms": 0.562, "formation_energy_eV_per_atom": -1.258, "structure_is_by_analogy": true}, {"formula": "PaAt5", "space_group": "C2/m", "share_of_atoms": 0.375, "formation_energy_eV_per_atom": -0.76, "structure_is_by_analogy": true}, {"formula": "At", "share_of_atoms": 0.062}], "energy_above_that_mixture_meV_per_atom": 2}, "structure": {"cell": {"a": 11.584, "c": 10.491}, "sites": [["Cs", "3a", 0, 0, 0], ["Pa", "3b", 0, 0, 0.5], ["At", "18h", 0.1235, 0.8765, 0.6658]], "relaxed_in": "r²SCAN+rVV10", "before_relaxation": {"source": "a guess, made by putting other elements into another crystal's structure, with its cell estimated from like compounds, by learned potentials and a fit to DFT's volumes", "space_group": "C2/m", "cell": {"a": 10.144, "b": 11.99, "c": 7.612, "beta": 104.84}, "sites": [["Cs", "2a", 0, 0, 0], ["Pa", "2d", 0, 0.5, 0.5], ["At", "4i", 0.2199, 0, 0.5754], ["At", "8j", 0.11, 0.327, 0.7797]]}}, "notes_on_the_results": {"notes": ["DFT reaches this structure both by itself and after a learned potential has taken the relaxation's first steps. No distortion of lower symmetry was looked for, except any that an order of spins or orbitals brings, so the crystal may be unstable against one.", "The crystal's relaxation began in space group C2/m with 8 atoms in the primitive cell, and ended within 0.03 Å of the higher symmetry of space group R-3m.", "The formation energy is relative to bcc Cs, tetragonal Pa and solid At₂ (a calculated form, as the solid has never been made).", "Another structure of this formula, one built by analogy with a form of CsPaI₆, in space group C2/m, is level with the crystal, and has nearly the same volume.", "Astatine and protactinium have no stable isotopes, so this crystal is radioactive.", "No moments survive from a start with parallel spins.", "The band gap is indirect, from Γ to the zone-boundary point k = (0, 1, 0.5). The least direct gap lies at Γ. Here k is in the reciprocal axes of the conventional cell.", "Spin–orbit coupling changes the gap by at most a third, and on average narrows the direct gaps by under a third of the least one, so the bands are taken not to be inverted by it.", "At its size, the gap in r²SCAN+rVV10 is typically 20 to 40% too narrow, by our tests, and can be under half the real one."]}, "run_times": {"relaxation_and_ground_state": ["The learned potential PET-MAD, first guess at the structure, which DFT may not use (8 atoms): 10 s on 4 vCPUs (AMD EPYC).", "r²SCAN+rVV10 single point, 5 runs (8 atoms): from 48 s (36 k-points) to 1.8 min (96 k-points) on 4 vCPUs (Intel Xeon), summing to 8.0 min.", "r²SCAN+rVV10 relaxation, unconverged, 2 runs (8 atoms, 30 steps): 5.7 min (48 k-points) and 10 min (96 k-points) on 16 vCPUs (Intel Xeon).", "r²SCAN+rVV10 relaxation, 3 runs (8 atoms): from 24 s (3×3×3 k-mesh, 2 steps) to 66 s (96 k-points, 2 steps) on 16 vCPUs (Intel Xeon), summing to 2.1 min.", "r²SCAN+rVV10 relaxation (8 atoms, 18 k-points, 8 steps): 4.8 min on 4 vCPUs (Intel Xeon).", "r²SCAN+rVV10 single point with band energies (8 atoms, 60 k-points, bands at 112 k-points): 37 s on 16 vCPUs (Intel Xeon).", "r²SCAN+rVV10 single point with band energies (8 atoms, 60 k-points, bands at 21 k-points): 75 s on 4 vCPUs (Intel Xeon).", "r²SCAN+rVV10+SOC single point with band energies, 2 runs (8 atoms, 36 k-points): 2.1 min (bands at 12 k-points) and 10 min (with a search for the band edges over many further k-points) on 16 vCPUs (Intel Xeon).", "Together these used 9.2 vCPU-hours."]}}